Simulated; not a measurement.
{"formula": "SrPd2As2", "space_group": "I4/mmm", "property": "electron–phonon coupling and superconductivity", "method": {"name": "Harmonic phonons and their coupling to the electrons by linear response in r²SCAN, without spin–orbit coupling, and then the isotropic Eliashberg equations, with an assumed μ* of 0.13, the conventional value (arXiv:cond-mat/9604124), which we take at the phonons' root mean square energy", "program": "dft", "known_error": "In our tests on 39 superconductors it gave 0.3 to 5.5 times the measured transition temperature, and typically 1.3 times, on 20 its λ was typically 1.5 times the value inferred from experiment, and a few metals that hardly superconduct, or don't, got transitions of up to 12 K."}, "notes": ["The mesh of phonons stands for a supercell 12 Å wide. The electrons' smearing of 0.4 eV, with which the phonons were calculated, can hide a weak charge-density wave. For the sums over the Fermi surface, the phonons and their coupling were interpolated onto a much denser mesh.", "Our own script gets the gap at 0 K, which is Δ and not 2Δ, from the isotropic transition by Mitrović's fit, the coherence length from that gap, and the penetration depth from λ and the plasma energy, as means over directions for a crystal without defects."], "structure": {"cell": {"a": 4.395, "c": 10.291}, "sites": [["Sr", "2a", 0, 0, 0], ["Pd", "4d", 0, 0.5, 0.25], ["As", "4e", 0, 0, 0.3766]], "relaxed_in": "r²SCAN", "starting_structure": "a calculated one from the Materials Project"}, "values": {"electron_phonon_coupling_lambda": 0.63, "lambda_by_the_element_that_moves": {"Sr": 0.04, "Pd": 0.38, "As": 0.21}, "three_lowest_branches_share_of_lambda_percent": 57, "most_strongly_coupled_share_of_the_zone_that_gives_half_of_lambda_percent": 39, "superconducting_temperature_K": 1.5, "superconducting_temperature_at_other_mu_star_K": {"0.10": 2.1, "0.16": 0.97}, "superconducting_temperature_anisotropic_K": 1.9, "superconducting_temperature_by_mcmillans_formula_K": 1.7, "superconducting_temperature_by_allen_and_dynes_formula_K": 1.8, "superconducting_gap_meV": 0.23, "gap_spread_percent": 79, "london_penetration_depth_nm": 52, "coherence_length_nm": 400, "sommerfeld_coefficient_with_phonon_enhancement_mJ_per_K2_per_mol_of_formula_units": 7.0, "states_of_both_spins_at_fermi_level_per_eV_per_atom": 0.36, "plasma_energy_eV": 4.8, "root_mean_square_fermi_speed_1e6_m_per_s": 0.7, "coupling_weighted_logarithmic_mean_phonon_energy_meV": 7.7, "coupling_weighted_root_mean_square_phonon_energy_meV": 11, "lambda_times_mean_square_phonon_energy_meV2": 83, "phonon_energy_below_which_half_of_lambda_lies_meV": 6.6, "highest_phonon_energy_meV": 27}, "measured": ["The measured electron–phonon coupling is 0.443, by McMillan's formula from the critical temperature, on a single crystal (Anand et al., arXiv:1304.7148, 2013).", "The measured superconducting critical temperature is 0.92 K, from the jump in heat capacity, on a single crystal (Anand et al., arXiv:1304.7148, 2013).", "The measured Sommerfeld coefficient is 6.43 mJ/K² per mole of formula units, at low temperatures, from the normal-state heat capacity, on a single crystal (Anand et al., arXiv:1304.7148, 2013).", "The coupling isn't measured directly. It is fitted to a tunnelling spectrum, or worked out from the critical temperature with an assumed Coulomb repulsion.", "A measured coefficient includes the enhancement of the electrons' mass by phonons and by spin fluctuations.", "Measured: Sommerfeld coefficient 1.29 mJ/(K² mol of atoms) (at low temperatures, from the normal-state heat capacity, on a single crystal).", "Measured: electron–phonon coupling constant 0.443 (by McMillan's formula, inverted McMillan formula from Tc and the Debye temperature).", "Measured: superconducting temperature 0.92 K (ThCr2Si2 type, collapsed tetragonal)."], "ground_state": {"method": "r²SCAN", "program": "dft", "energy_above_hull_meV_per_atom": 1, "magnetic_order": "none"}, "notes_on_the_results": {"notes": ["The anisotropic transition temperature is from equations that let the gap vary over the Fermi surface, and follow the density of states away from the Fermi level. At a quarter of that temperature, the middle 90% of the states at the Fermi level have gaps of 0.16 to 0.36 meV, a spread of 79% of their mean.", "With an eighth of the points on the mesh for the Fermi surface, λ comes out 3% higher, and the transition 0.2 K higher. The full mesh's density of states is within 3% of the converged one. The phonons' own mesh wasn't refined. At q = (0.5, 0, 0.5) in the reciprocal axes of the cell that is given, where a distortion would double the primitive cell, the phonons are merely interpolated, so an instability there could be missed."]}, "run_times": {"this_property": ["r²SCAN single point, 2 runs (5 atoms): 8 s (128 k-points) and 11 s (864 k-points) on 4 vCPUs (AMD EPYC).", "r²SCAN relaxation (5 atoms, 400 k-points, 2 steps): 11 s on 4 vCPUs (AMD EPYC).", "r²SCAN DFPT electron–phonon coupling with its ground state, Boltzmann resistivity and Eliashberg equations (5 atoms, 432 k-points, 16-point q-mesh, 8,192-point fine k- and q-mesh): 19 min on 60 vCPUs (AMD EPYC).", "Together these used 19 vCPU-hours."]}}